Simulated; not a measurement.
{"formula": "C14H4O6", "space_group": "P2_1/c", "property": "refractive index and optical absorption", "method": {"name": "r²SCAN+rVV10 by independent particles, moved to HSE06's gap, without excitons, local fields, phonons or spin–orbit coupling", "program": "dft", "known_error": "In our tests on three crystals of molecules or rare-gas atoms the refractive index was 6 to 9% too high, partly because their relaxed cells are denser than the measured ones."}, "notes": ["Local fields, which are strong in a molecule or a molecular ion, would lower the index most along its bonds, and can halve the birefringence, though they hardly changed a carbonate's.", "The onsets rest on HSE06's gap, which is too narrow in such crystals, and leave out excitons, which lower a real edge and so take back much of that error, or reverse it. In our two tests, that gap lay 0.3 and 0.4 eV above the measured edge of absorption.", "Coordinates of k are in the reciprocal axes of the conventional cell."], "caution": "The crystal's structure or ground state is in some doubt; see the notes after the results.", "values": {"refractive_index_at_long_wavelengths": 2.02, "electronic_permittivity": 4.07, "refractive_index_at_589_nm": 2.26, "refractive_index_at_589_nm_by_polarisation": {"at 7° from c": 2.07, "nearly perpendicular to the bc plane": 2.35, "along b": 2.35}, "birefringence_at_long_wavelengths": 0.332, "birefringence_at_589_nm": 0.288, "abbe_number": null, "onset_of_direct_absorption_at_1_per_μm_eV": 2.5, "onset_above_band_gap_eV": 0.02, "onset_of_direct_absorption_at_10_per_μm_eV": 2.54, "direct_absorption_at_589_nm_per_μm": 0, "efficiency_of_an_ideal_solar_cell_0.5_μm_thick_by_direct_absorption_percent": 12.3}, "structure": {"cell": {"a": 7.824, "b": 5.224, "c": 12.257, "beta": 107.52}, "sites": [["C", "4e", 0.0078, 0.103, 0.4643], ["C", "4e", 0.1328, 0.5807, 0.6868], ["C", "4e", 0.1486, 0.7035, 0.1142], ["C", "4e", 0.1793, 0.2024, 0.4739], ["C", "4e", 0.1963, 0.0877, 0.8983], ["C", "4e", 0.3153, 0.6009, 0.1231], ["C", "4e", 0.3306, 0.1037, 0.553], ["H", "4e", 0.4337, 0.6793, 0.1844], ["H", "4e", 0.4602, 0.1877, 0.5609], ["O", "4e", 0.0377, -0.0108, 0.8251], ["O", "4e", 0.2551, 0.0268, 0.2547], ["O", "4e", 0.3329, -0.0102, 0.895]], "relaxed_in": "r²SCAN+rVV10", "starting_structure": "a measured one from the Crystallography Open Database"}, "ground_state": {"method": "r²SCAN+rVV10", "program": "dft", "energy_above_hull_meV_per_atom": 211, "magnetic_order": "none"}, "notes_on_the_results": {"notes": ["Every transition is moved up by 0.60 eV, which makes the least direct gap 2.50 eV, as in HSE06. The band gap in HSE06 is 2.48 eV, and without phonons nothing is absorbed between the two.", "The transition across r²SCAN+rVV10's least direct gap, at a point near k = (0, 0.46, 0), is weak: its Kane energy 2|p|²/m is 0.97 eV, as a mean over polarisations. That is summed over the 2 transitions within about 0.03 eV of the lowest. The first transition at that point whose mean Kane energy is 1 eV or more lies 2.10 eV higher. But absorption is strong just above that gap, so the transition across the least direct gap doesn't describe the edge.", "Some polarisation reaches 1 per μm at 2.50 eV, and at 2.96 eV all of them do, a spread of 0.46 eV. The first polarisation lies along b and the last nearly perpendicular to the bc plane, 90° apart.", "Up to 10 eV, the mean ε₂, smoothed by 0.1 eV, has 5 peaks, of which the lowest in energy and the most prominent are 3.6 at 2.8 eV, 3.5 at 3.4 eV, 5.1 at 5.4 eV and 2.9 at 7.5 eV.", "The mean index rises by 0.6351 from 656 to 486 nm, for an Abbe number of 2.0, which doesn't count, since the crystal absorbs at or near those wavelengths.", "Sunlight (AM1.5G) offers 6.5 mA/cm² above the band gap of 2.48 eV, of which a film 500 nm thick on a mirror, with no reflection at its front, absorbs 6.1. With only the radiative loss of a perfect absorber with that gap, a film's efficiency would be 12.3%.", "The remaining notes are on the crystal's structure and ground state.", "Its volume ends 5% smaller than in the measured structure from which it began. The calculation leaves out thermal and zero-point expansion.", "In our tests on crystals of molecules, so narrow a gap in r²SCAN+rVV10 was typically 25 to 40% narrower than HSE06's, which may itself be too narrow."]}, "run_times": {"this_property": ["HSE06 single point with band energies (48 atoms, 18 k-points, bands at 8 k-points): 23 s on 16 vCPUs (AMD EPYC).", "r²SCAN+rVV10 single point with independent-particle optics (48 atoms, 36 k-points, 18-point k-mesh for the optics, 212 bands, k·p interpolation between the k-points): 29 s on 16 vCPUs (AMD EPYC).", "r²SCAN+rVV10 single point with independent-particle optics (48 atoms, 36 k-points, 1 k-point for the optics, 63 empty bands): 26 s on 16 vCPUs (AMD EPYC).", "Together these used 21 vCPU-minutes."]}}